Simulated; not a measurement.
{"subject": "Diffusion of one Nb adatom at an A step (with a square microfacet) of Au(111)", "series": ["Adatoms at an A step (with a square microfacet) of Au(111), in which the adatom changes", "Nb adatoms at an A step (with a square microfacet) of metals' close-packed faces, in which the substrate's metal changes"], "substrate": "The cell has Au₈₀ and one adatom, in 11.60 × 11.96 Å at 90°, and is 24.9 Å high. It was cut from the fcc crystal (a = 4.101 Å in r²SCAN+rVV10), with close-packed rows along x, and its lowest 40 atoms are held. The slab is the vicinal (3 2 2) face, whose straight steps have no kinks and lie only four or five rows apart. The clean slab was relaxed in each semilocal method, also from one random shake, which found nothing lower by over 0.02 eV. No other reconstruction was tried, whatever the real face does.", "method": {"r²SCAN+rVV10": "Plane-wave PAW in the DFT code, with a cutoff of 450 eV (the middle of a smooth one), 3 × 3 k-points centred on Γ, Gaussian smearing of 0.15 eV extrapolated to zero, and a dipole correction. Spin is collinear, with a free moment. Each site and saddle is converged to 0.03 eV/Å on DFT's own forces, and each saddle's DFT curvature along its path is negative or nearly zero, unless a doubt says otherwise. Forces had an SCF tolerance of 1e-6 eV an atom, which is looser than the default. Each energy had the default, and the program's search for lower electronic states.", "PBEsol": "Converged in the same way at its own lattice constant (-0.4%), with a cutoff of 420 eV. Its points began at r²SCAN+rVV10's, and it had no search of its own for other sites or paths.", "RPBE": "Converged in the same way at its own lattice constant (+2.4%), with a cutoff of 420 eV. r²SCAN+rVV10's points didn't give its barriers, so it had a search of its own, from those paths.", "search": "The learned potential PET-MAD-S v1.6.0 and then PET-OMat-S v1.0.0, corrected to this case's 80 r²SCAN+rVV10 points, proposed the structures. From 18 unlike places it found 5 sites and traced 7 paths between sites, and 1 exchange with one surface atom, of which DFT followed the lowest if it came within about 0.6 eV of the hops. Every energy here is DFT's, but which sites a saddle joins, and the stability of each point in other directions, rest on that corrected potential.", "left_out": "The energies have no zero-point or thermal part, and no spin–orbit coupling. The cell is neutral, and the surface has no defects but those named."}, "known_errors": ["Against 5 measured barriers along steps, r²SCAN+rVV10's median error is 35% (0.27 eV), and against 10 measured Ehrlich–Schwoebel barriers it is 0.15 eV (120% of their mean size), with 0.68 eV the worst. PBEsol's are 39% and 136%, and RPBE's 30% and 98%. Always guessing the median measured value would err by 18% and 0.05 eV (44%), so both miss our marks. It was noticed afterwards that one measured descent probably counts from a trap at the step's brink. Counted so, r²SCAN+rVV10's median error falls to 0.10 eV (85%), which still misses. Real steps have kinks, at which descent can be easier. On flat faces, mostly of metals, r²SCAN+rVV10's barriers have a median error of 26% against 87 measurements, which misses our mark of 20%.", "Against 26 measured adsorption energies of metal atoms, nearly all on metals, r²SCAN+rVV10's median error is 26% (0.53 eV; always guessing the measured median gives 15%), and it binds too strongly in 21. That misses our mark of 10%.", "A harder search from other starts, begun on another potential, was made for 7 random cases of this sort (1 slower one had not ended, and may do worse). It changed none of 27 barriers by over 0.03 eV, and 1 more had a value in only one of the searches. Rearranged structures are only met by chance, and it met one over 0.1 eV below the usual search's lowest in none of those cases.", "In 4 random cases at steps, one more layer with a finer k-mesh and more vacuum changed barriers by a mean of 0.02 eV (4% of their mean size) and at most 0.05 eV, and adsorption energies by a mean of 0.01 eV (1% or less of their mean size) and at most 0.01 eV. It changed one case's Ehrlich–Schwoebel barriers by more, from +0.09 to -0.06 eV by a hop, and from -0.07 to -0.16 by exchange. Wider terraces weren't tried. "], "meanings": "An adsorption energy is from the clean slab and the free atom, and is negative where the atom binds. The terrace's hop runs along the step, between the first and second rows behind the edge's own, though here its highest saddle lies between the second and the third in r²SCAN+rVV10 and PBEsol. A barrier for descending counts from the lowest site at the brink, or from the terrace's if the brink has none. An Ehrlich–Schwoebel barrier is the descent's saddle less that of the terrace's hop. In an exchange the adatom takes the place of an atom of the edge, and pushes it out to the step's foot. Exchange on the terrace and along the foot isn't covered, though on some (100) faces it is the terrace's easier move.", "doubts": ["Some of these results are doubtful; see the notes after them."], "energies_eV": {"barrier for hopping on the terrace": {"r²SCAN+rVV10": 0.083, "PBEsol": 0.089}, "barrier for descending by a hop": {"r²SCAN+rVV10": 0.535, "PBEsol": 0.66, "RPBE": 0.576}, "Ehrlich–Schwoebel barrier, by a hop": {"r²SCAN+rVV10": 0.537, "PBEsol": 0.654}, "barrier for descending by exchange": {"r²SCAN+rVV10": 0.009, "PBEsol": 0.01, "RPBE": 0.039}, "Ehrlich–Schwoebel barrier, by exchange": {"r²SCAN+rVV10": 0.01, "PBEsol": 0.004}, "energy at the step's foot, from the terrace": {"r²SCAN+rVV10": -1.329, "PBEsol": -1.46, "RPBE": -1.16}, "adsorption energy at the step's foot": {"r²SCAN+rVV10": -4.906, "PBEsol": -5.649, "RPBE": -4.37}, "adsorption energy in the rearranged structure": {"r²SCAN+rVV10": -6.59}}, "not_found": ["The barrier for hopping on the terrace isn't given in RPBE, as RPBE's lowest route runs below the site from which it starts, by 0.24 eV on the corrected potential, so the atom may be trapped on the way. That route's top lies 0.14 eV above the site.", "The barrier for hopping along the step's foot isn't given, as the searches disagree on the route. r²SCAN+rVV10's has its top at 1.20 eV, and at 1.15 in RPBE, whose own search found another at 0.27. Which of them is right wasn't settled.", "Nor is any Ehrlich–Schwoebel barrier given in RPBE, as those count from the terrace's saddle."], "agreement_between_methods": ["The adsorption energy at the step's foot spans 1.279 eV among these 3 methods, or 26% of their mean size.", "Of descent by a hop and descent by exchange, descent by exchange is lower in r²SCAN+rVV10, PBEsol and RPBE.", "They agree on the sign of each energy that more than one of them gives."], "sites_and_saddles_in_r²SCAN+rVV10": {"terrace site": {"nearest_neighbours_A": "2 Au at 2.62, 2 Au at 2.84", "distance_beyond_the_edge's_row_A": -4.85, "height_over_the_edge's_row_A": 2.08, "most_displaced_atom_of_the_slab": "Au, by 0.30 Å", "adatom's_Bader_charge_e": 1.06, "adatom's_Hirshfeld_moment_muB": 2.59, "cell's_moment_muB": 3.15, "change_in_the_work_function_eV": -0.71, "atoms_around_the_adatom_A": "Nb 0.00 0.00 0.00; Au 1.67 -0.44 -1.97; Au -1.67 -0.44 -1.97; Au 0.00 -2.61 -1.12; Au 0.00 1.91 -2.10; Au 2.93 2.00 -2.30; Au -2.94 2.00 -2.30"}, "saddle on the terrace": {"energy_over_the_terrace_site_eV": 0.083, "nearest_neighbours_A": "1 Au at 2.55, 1 Au at 2.64, 1 Au at 2.66", "distance_beyond_the_edge's_row_A": -5.32, "height_over_the_edge's_row_A": 1.86, "most_displaced_atom_of_the_slab": "Au, by 0.56 Å", "adatom's_Bader_charge_e": 1.15, "adatom's_Hirshfeld_moment_muB": 2.25, "cell's_moment_muB": 2.6, "change_in_the_work_function_eV": -0.56, "adatom's_rough_share_of_the_motion_along_the_path": 0.49, "atoms_around_the_adatom_A": "Nb 0.00 0.00 0.00; Au -1.34 -1.22 -1.80; Au 0.63 1.69 -1.93; Au 2.06 -0.77 -1.48; Au 0.50 -3.01 -0.80; Au -2.27 1.43 -1.82; Au 0.44 -0.64 -4.03"}, "site at the brink": {"energy_over_the_terrace_site_eV": 0.085, "nearest_neighbours_A": "2 Au at 2.60, 1 Au at 2.82, 1 Au at 2.92", "distance_beyond_the_edge's_row_A": -2.31, "height_over_the_edge's_row_A": 2.06, "most_displaced_atom_of_the_slab": "Au, by 0.29 Å", "adatom's_Bader_charge_e": 1.05, "adatom's_Hirshfeld_moment_muB": 2.59, "cell's_moment_muB": 3.09, "change_in_the_work_function_eV": -0.8, "atoms_around_the_adatom_A": "Nb 0.00 0.00 0.00; Au -1.72 -0.27 -1.93; Au 1.72 -0.27 -1.94; Au 0.00 -2.46 -1.38; Au 0.00 2.01 -2.12; Au 2.95 -2.74 -1.54; Au -2.95 -2.74 -1.54; Au 2.95 2.13 -2.35; Au -2.95 2.13 -2.35; Au 0.00 -0.19 -4.34"}, "saddle of the descent by a hop": {"energy_over_the_terrace_site_eV": 0.62, "nearest_neighbours_A": "2 Au at 2.56", "distance_beyond_the_edge's_row_A": 1.09, "height_over_the_edge's_row_A": 1.67, "most_displaced_atom_of_the_slab": "Au, by 0.27 Å", "adatom's_Bader_charge_e": 0.91, "adatom's_Hirshfeld_moment_muB": 2.9, "cell's_moment_muB": 3.2, "change_in_the_work_function_eV": -0.81, "adatom's_rough_share_of_the_motion_along_the_path": 0.88, "atoms_around_the_adatom_A": "Nb 0.00 0.00 0.00; Au 1.70 0.66 -1.79; Au -1.70 0.66 -1.79; Au 0.00 2.99 -2.12; Au 1.44 -1.72 -3.45; Au -1.44 -1.72 -3.45; Au 0.00 0.69 -4.14"}, "saddle of the descent by exchange": {"energy_over_the_terrace_site_eV": 0.094, "nearest_neighbours_A": "2 Au at 2.60, 1 Au at 2.73", "distance_beyond_the_edge's_row_A": -1.99, "height_over_the_edge's_row_A": 2.06, "most_displaced_atom_of_the_slab": "Au, by 0.25 Å", "adatom's_Bader_charge_e": 1.04, "adatom's_Hirshfeld_moment_muB": 2.59, "cell's_moment_muB": 3.06, "change_in_the_work_function_eV": -0.82, "adatom's_rough_share_of_the_motion_along_the_path": 0.66, "atoms_around_the_adatom_A": "Nb 0.00 0.00 0.00; Au 1.69 0.05 -1.98; Au -1.69 0.05 -1.98; Au 0.00 -2.29 -1.49; Au 0.00 2.31 -2.23; Au -2.94 -2.41 -1.60; Au 2.94 -2.41 -1.60"}, "site at the step's foot": {"energy_over_the_terrace_site_eV": -1.329, "nearest_neighbours_A": "2 Au at 2.66, 2 Au at 2.70, 1 Au at 2.83", "distance_beyond_the_edge's_row_A": 2.32, "height_over_the_edge's_row_A": -0.12, "most_displaced_atom_of_the_slab": "Au, by 0.23 Å", "adatom's_Bader_charge_e": 1.28, "adatom's_Hirshfeld_moment_muB": 1.83, "cell's_moment_muB": 2.13, "change_in_the_work_function_eV": -0.32, "atoms_around_the_adatom_A": "Nb 0.00 0.00 0.00; Au 1.61 -0.19 -2.11; Au -1.62 -0.18 -2.11; Au 1.50 2.24 -0.21; Au -1.50 2.24 -0.21; Au 0.00 -2.46 -1.39; Au 0.00 2.22 -2.67"}, "saddle along the step's foot, whose barrier isn't given": {"energy_over_the_terrace_site_eV": -0.133, "nearest_neighbours_A": "2 Au at 2.61, 1 Au at 2.70", "distance_beyond_the_edge's_row_A": 4.11, "height_over_the_edge's_row_A": -0.28, "most_displaced_atom_of_the_slab": "Au, by 0.25 Å", "adatom's_Bader_charge_e": 1.1, "adatom's_Hirshfeld_moment_muB": 2.46, "cell's_moment_muB": 2.75, "change_in_the_work_function_eV": -0.56, "adatom's_rough_share_of_the_motion_along_the_path": 0.68, "atoms_around_the_adatom_A": "Nb 0.00 0.00 0.00; Au -1.68 -0.83 -1.81; Au 1.68 -0.83 -1.81; Au 0.00 1.63 -2.15; Au 0.00 -3.00 -1.13; Au -2.93 1.64 -2.14; Au 2.93 1.64 -2.14; Au 0.00 4.00 -0.50"}, "rearranged structure": {"energy_over_the_terrace_site_eV": -3.013, "nearest_neighbours_A": "1 Au at 2.64, 1 Au at 2.79, 1 Au at 2.81, 2 Au at 2.85, 1 Au at 2.86, 2 Au at 2.88, 1 Au at 2.89, 1 Au at 2.96, 1 Au at 3.04", "distance_beyond_the_edge's_row_A": 2.08, "height_over_the_edge's_row_A": -2.23, "most_displaced_atom_of_the_slab": "Au, by 2.48 Å, with its neighbours 1 Nb at 2.64, 1 Au at 2.73, 1 Au at 2.77, 1 Au at 2.84, 1 Au at 2.85 Å", "adatom's_Bader_charge_e": 1.59, "adatom's_Hirshfeld_moment_muB": 0.0, "change_in_the_work_function_eV": -0.06, "atoms_around_the_adatom_A": "Nb 0.00 0.00 0.00; Au -1.43 0.02 2.22; Au 2.78 -0.01 0.27; Au 1.38 -2.37 0.59; Au -0.05 -2.08 -1.96; Au 1.42 2.41 -0.58; Au -1.48 -2.36 0.66; Au -1.46 0.33 -2.46; Au 1.42 0.32 -2.48; Au -1.47 2.43 -0.56; Au 0.06 2.29 1.87; Au -3.04 -0.06 -0.03; Au 2.87 -2.08 -1.98; Au -0.03 2.83 -3.00; Au -2.95 -2.13 -2.01; Au 2.91 2.41 1.81"}}, "clean_surface": {"work_function_eV": {"r²SCAN+rVV10": 5.18, "PBEsol": 5.22, "RPBE": 4.96}}, "free_atom": {"moment_muB": {"r²SCAN+rVV10": 5.0, "PBEsol": 5.0, "RPBE": 5.0}, "has_fractional_occupations_in": ["PBEsol"]}, "notes_on_the_results": {"doubts": ["The search in RPBE ended with a site or path that DFT hadn't converged and that might change a barrier.", "In RPBE the routes are those of an earlier round of the search. The last round's corrected potential lost one of them, or put its site or top at a point that DFT hadn't converged, within 0.1 eV.", "The search met a structure in which the atom has gone beneath the surface, or displaced or reacted with its atoms, and which is 1.68 eV lower in r²SCAN+rVV10 and 1.84 eV lower in RPBE. So any barriers are those of a metastable adatom, and the barrier to that structure, which wasn't calculated, may be lower.", "In RPBE a path between sites leads down into a rearranged structure, on the corrected potential. It wasn't counted as a hop, so the atom may well sink or react before it hops, and no rates are given."]}, "run_times": ["r²SCAN+rVV10 relaxation of a bulk metal in the DFT code (1 atoms): 8 s on 8 vCPUs (AMD EPYC).", "r²SCAN+rVV10 relaxation of a clean slab (80 atoms): 955 s on 16 vCPUs (Intel Xeon).", "search for sites and paths on the learned potential PET-MAD-S v1.6.0 (81 atoms): 970 s on 8 vCPUs (AMD EPYC).", "r²SCAN+rVV10 single points that steer the search in the DFT code, 12 runs (81 atoms): 15 to 41 s each on one H100.", "search for sites and paths on the learned potential PET-OMat-S v1.0.0, corrected to the DFT points so far, 12 runs (81 atoms): 196 to 1,050 s each on 8 vCPUs (AMD EPYC, Intel Xeon).", "r²SCAN+rVV10 points that settle a minimum, and its search for lower states, in the DFT code, 5 runs (81 atoms): 45 to 71 s each on one H100.", "r²SCAN+rVV10 points that settle a saddle, and its search for lower states, in the DFT code, 11 runs (81 atoms): 56 to 125 s each on one H100.", "r²SCAN+rVV10 single point of a clean slab, with the search for lower states, in the DFT code (80 atoms): 1,278 s on 16 vCPUs (Intel Xeon).", "r²SCAN+rVV10 states of a free atom in the DFT code (1 atoms): 89 s on 8 vCPUs (AMD EPYC).", "r²SCAN+rVV10 single points for the adatom's vibrations in the DFT code, 4 runs (81 atoms): 45 to 63 s each on one H100.", "PBEsol relaxation of a bulk metal in the DFT code (1 atoms): 7 s on 8 vCPUs (AMD EPYC).", "PBEsol relaxation of a clean slab, 2 runs (80 atoms): 139 to 552 s each on 16 vCPUs (Intel Xeon).", "PBEsol single point of a clean slab, with the search for lower states, in the DFT code (80 atoms): 407 s on 16 vCPUs (AMD EPYC).", "PBEsol states of a free atom in the DFT code (1 atoms): 28 s on 8 vCPUs (AMD EPYC).", "PBEsol points that settle a minimum, and its search for lower states, in the DFT code, 3 runs (81 atoms): 39 to 52 s each on one H100.", "PBEsol points that settle a saddle, and its search for lower states, in the DFT code, 5 runs (81 atoms): 45 to 60 s each on one H100.", "RPBE relaxation of a bulk metal in the DFT code (1 atoms): 7 s on 8 vCPUs (AMD EPYC).", "RPBE relaxation of a clean slab, 2 runs (80 atoms): 68 to 495 s each on 16 vCPUs (AMD EPYC, Intel Xeon).", "RPBE single point of a clean slab, with the search for lower states, in the DFT code (80 atoms): 672 s on 16 vCPUs (Intel Xeon).", "RPBE states of a free atom in the DFT code (1 atoms): 17 s on 8 vCPUs (AMD EPYC).", "RPBE points that settle a minimum, and its search for lower states, in the DFT code, 6 runs (81 atoms): 39 to 52 s each on one H100.", "RPBE points that settle a saddle, and its search for lower states, in the DFT code, 13 runs (81 atoms): 40 to 76 s each on one H100.", "RPBE single points that steer the search in the DFT code, 8 runs (81 atoms): 12 to 27 s each on one H100."]}